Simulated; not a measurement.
{"formula": "Y2AuAl", "space_group": "P4/mmm", "property": "Mössbauer parameters", "of": {"nucleus": "197Au"}, "method": {"name": "r²SCAN", "program": "dft", "known_error": "Those of linear gold(I) were 11 to 38% too small, and those of square-planar gold(III) up to 1.9 mm/s off, most of all where the measured one is near zero."}, "notes": ["Spin–orbit coupling is left out, which can move the gradients at and beside Au. In our tests it moved some heavy elements' by next to nothing, and Bi's in Bi₂Se₃ by over half.", "The line was fitted to shifts from −1.47 to +2.45 mm/s, so one outside that range may be further off."], "caution": "Some of these results are doubtful; see the notes after them.", "structure": {"cell": {"a": 3.549, "c": 7.45}, "sites": [["Y", "2g", 0, 0, 0.2426], ["Au", "1c", 0.5, 0.5, 0], ["Al", "1d", 0.5, 0.5, 0.5]], "relaxed_in": "r²SCAN", "starting_structure": "a calculated one from the Alexandria database"}, "values": {"sites": {"Au": {"isomer_shift_mm_per_s": null, "quadrupole_splitting_mm_per_s": -0.01}}}, "ground_state": {"method": "r²SCAN", "program": "dft", "energy_above_hull_meV_per_atom": 53, "magnetic_order": "none"}, "notes_on_the_results": {"notes": ["The parameters are for atoms at rest. Velocities are for the γ ray of 77.3 keV. The splitting has the sign of eQVzz, for the ground level's tabulated quadrupole moment Q of +547 mb (Stone, IAEA, INDC(NDS)-0833, 2021).", "At Au the isomer shift comes out as +5.93 mm/s.", "At Au, a coarser mesh of k-points changes the quadrupole splitting by 0.01 mm/s.", "So its gradient, in 10²¹ V/m², isn't given as a value: Vzz = −0.125 along c and η = 0.", "By Löwdin's projections in the DFT code, Au's d orbitals hold 9.59 electrons, and dxy + dx²−y² − (dxz + dyz)/2 − dz² is −0.01, with z along the axis of Vzz. These counts move charge from anions to cations, so they compare only between sites with like neighbours, and to about 0.03 electron. A positive imbalance makes Vzz more positive, but uneven p orbitals, which aren't counted, often outweigh it.", "The isomer shift is against a source in Pt, from the density at the nucleus by a straight line that is fitted to the measured shifts of 12 sites. It misses those by nearly a fifth of their range, so the shift isn't given as a value.", "The remaining notes are on the crystal's structure and ground state.", "Another structure of this formula, one from Alexandria in space group Amm2, lies 23 meV per atom below the crystal."]}, "run_times": {"this_property": ["r²SCAN single point with electric field gradients (4 atoms, 10,580 k-points): 99 s on 4 vCPUs (Intel Xeon).", "r²SCAN single point with electric field gradients on a coarser k-mesh as a check (4 atoms, 4,096 k-points): 41 s on 4 vCPUs (Intel Xeon).", "r²SCAN single point (4 atoms, 2,250 k-points): 35 s on 4 vCPUs (Intel Xeon).", "Together these used 12 vCPU-minutes."]}}